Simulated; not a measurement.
{"formula": "ZnZr4N2S", "space_group": "P-6m2", "property": "band gap", "method": {"name": "HSE06, without phonons or spin–orbit coupling", "program": "dft", "known_error": "In our tests HSE06 closed several narrow gaps, of up to 0.3 eV, and an optical one of 0.75 eV. A zero can also be false where the real crystal has a lower symmetry."}, "notes": ["The calculation keeps the crystal's symmetry, so it could miss a gap that needs orbitals or charges to order, or atoms to pair."], "values": {"band_gap_eV": 0.0}, "structure": {"cell": {"a": 3.332, "c": 12.949}, "sites": [["Zn", "1a", 0, 0, 0], ["Zr", "2g", 0, 0, 0.3601], ["Zr", "2h", "1/3", "2/3", 0.171], ["N", "2i", "2/3", "1/3", 0.2614], ["S", "1d", "1/3", "2/3", 0.5]], "relaxed_in": "r²SCAN", "starting_structure": "a calculated one from the Open Quantum Materials Database"}, "ground_state": {"method": "r²SCAN", "program": "dft", "energy_above_hull_meV_per_atom": 88, "band_gap_eV": 0.0, "magnetic_order": "none"}, "run_times": {"this_property": ["HSE06 single point with band energies (8 atoms, 192 k-points, bands at 8 k-points): 33 s on 16 vCPUs (AMD EPYC)."]}}